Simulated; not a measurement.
{"series": "abstraction by a radical, as a guest atom changes (reaction: H(g) + Cl* → HCl(g); crystal: Si; face: (001)-2×1; cover of the other sites: Cl; at a surface Si atom)", "what_changes": "a guest atom", "about": "These values are gathered from the members' own records, and the series may have further members that aren't given here. A pair of members is compared in the methods that have both. The methods disagree on it if two put it in opposite orders, each by more than any stated margin, and it's otherwise too close to tell if one is within that margin. Signs are counted likewise. A percentage is null where the mean size is within the margin. Agreement between methods doesn't show that they're right.", "quantities": [{"quantity": "the barrier from the lowest earlier minimum on the surface to the saddle, in eV", "methods_and_checks": [{"for": ["none", "with one C atom just under the site", "with one Ge atom just under the site"], "about": "Plane-wave PAW DFT on slabs in the DFT code, with no zero-point terms. A learned potential proposed the structures, r²SCAN+rVV10 converged them, and any other method is a single point on those. This sort of step missed our check against measurements. Against 3 measured activation energies for an H atom to take hydrogen from silicon or diamond, with zero-point terms added and the lowest of our mechanisms for each, r²SCAN+rVV10 was off by 0.15 eV on average (131% of their mean size), and too low in each. Most of that error is diamond's, as silicon has almost no barrier. RPBE has no dispersion term, so can put a state that dispersion binds, as it does a large adsorbed molecule, far too high. The methods' agreement is therefore also counted without it. A value “on a cluster” is a hybrid's on the slab, corrected to the named method on a cluster that is cut from it, and so isn't independent of that hybrid's."}, {"for": ["with one P atom just under the site"], "about": "Plane-wave PAW DFT on slabs in the DFT code, with no zero-point terms. A learned potential proposed the structures, r²SCAN+rVV10 converged them, and any other method is a single point on those. This sort of step missed our check against measurements. Against 3 measured activation energies for an H atom to take hydrogen from silicon or diamond, with zero-point terms added and the lowest of our mechanisms for each, r²SCAN+rVV10 was off by 0.15 eV on average (131% of their mean size), and too low in each. Most of that error is diamond's, as silicon has almost no barrier. RPBE has no dispersion term, so can put a state that dispersion binds, as it does a large adsorbed molecule, far too high. The methods' agreement is therefore also counted without it."}], "members": [{"member": "none", "r²SCAN+rVV10": 0.25, "CCSD(T) on a cluster": 0.52, "HSE06-D3(BJ)": 0.36, "rev-vdW-DF2": 0.14, "RPBE": 0.18, "ωB97M-V on a cluster": 0.52}, {"member": "with one C atom just under the site", "r²SCAN+rVV10": 0.29, "CCSD(T) on a cluster": 0.57, "HSE06-D3(BJ)": 0.4, "rev-vdW-DF2": 0.16, "RPBE": 0.22, "ωB97M-V on a cluster": 0.56}, {"member": "with one Ge atom just under the site", "r²SCAN+rVV10": 0.24, "CCSD(T) on a cluster": 0.53, "HSE06-D3(BJ)": 0.36, "rev-vdW-DF2": 0.13, "RPBE": 0.21, "ωB97M-V on a cluster": 0.52}, {"member": "with one P atom just under the site", "note": "The program warned of one of its states in HSE06-D3(BJ).", "r²SCAN+rVV10": 0.25, "HSE06-D3(BJ)": 0.36, "rev-vdW-DF2": 0.07, "RPBE": 0.13}], "agreement": {"margin": 0.03, "all methods but CCSD(T) on a cluster and RPBE and ωB97M-V on a cluster": {"on_each_member's_sign": {"agree": 4, "disagree": 0}, "on_each_pair's_order": {"agree": 1, "disagree": 0, "too_close_to_tell": 5}}, "all methods": {"on_each_member's_sign": {"agree": 4, "disagree": 0}, "on_each_pair's_order": {"agree": 1, "disagree": 0, "too_close_to_tell": 5}}, "HSE06-D3(BJ) against r²SCAN+rVV10": {"on_each_member's_sign": {"agree": 4, "disagree": 0}, "on_each_pair's_order": {"agree": 3, "disagree": 0, "too_close_to_tell": 3}, "mean_difference": 0.113, "mean_absolute_difference_as_percent_of_the_mean_size": 43.7, "mean_absolute_difference_in_changes_between_members_as_percent_of_their_mean_size": null}, "rev-vdW-DF2 against r²SCAN+rVV10": {"on_each_member's_sign": {"agree": 4, "disagree": 0}, "on_each_pair's_order": {"agree": 1, "disagree": 0, "too_close_to_tell": 5}, "mean_difference": -0.132, "mean_absolute_difference_as_percent_of_the_mean_size": 51.5, "mean_absolute_difference_in_changes_between_members_as_percent_of_their_mean_size": null}, "RPBE against r²SCAN+rVV10": {"on_each_member's_sign": {"agree": 4, "disagree": 0}, "on_each_pair's_order": {"agree": 2, "disagree": 0, "too_close_to_tell": 4}, "mean_difference": -0.0725, "mean_absolute_difference_as_percent_of_the_mean_size": 28.2, "mean_absolute_difference_in_changes_between_members_as_percent_of_their_mean_size": null}, "CCSD(T) on a cluster against r²SCAN+rVV10": {"on_each_member's_sign": {"agree": 3, "disagree": 0}, "on_each_pair's_order": {"agree": 2, "disagree": 0, "too_close_to_tell": 1}, "mean_difference": 0.28, "mean_absolute_difference_as_percent_of_the_mean_size": 107.7, "mean_absolute_difference_in_changes_between_members_as_percent_of_their_mean_size": 40.0}, "ωB97M-V on a cluster against r²SCAN+rVV10": {"on_each_member's_sign": {"agree": 3, "disagree": 0}, "on_each_pair's_order": {"agree": 2, "disagree": 0, "too_close_to_tell": 1}, "mean_difference": 0.273, "mean_absolute_difference_as_percent_of_the_mean_size": 105.1, "mean_absolute_difference_in_changes_between_members_as_percent_of_their_mean_size": 20.0}}}, {"quantity": "the largest rise on the whole way from the reactants to the products, any desorption included, in eV", "methods_and_checks": [{"for": ["none", "with one C atom just under the site", "with one Ge atom just under the site"], "about": "Plane-wave PAW DFT on slabs in the DFT code, with no zero-point terms. A learned potential proposed the structures, r²SCAN+rVV10 converged them, and any other method is a single point on those. This sort of step missed our check against measurements. Against 3 measured activation energies for an H atom to take hydrogen from silicon or diamond, with zero-point terms added and the lowest of our mechanisms for each, r²SCAN+rVV10 was off by 0.15 eV on average (131% of their mean size), and too low in each. Most of that error is diamond's, as silicon has almost no barrier. RPBE has no dispersion term, so can put a state that dispersion binds, as it does a large adsorbed molecule, far too high. The methods' agreement is therefore also counted without it. A value “on a cluster” is a hybrid's on the slab, corrected to the named method on a cluster that is cut from it, and so isn't independent of that hybrid's."}, {"for": ["with one P atom just under the site"], "about": "Plane-wave PAW DFT on slabs in the DFT code, with no zero-point terms. A learned potential proposed the structures, r²SCAN+rVV10 converged them, and any other method is a single point on those. This sort of step missed our check against measurements. Against 3 measured activation energies for an H atom to take hydrogen from silicon or diamond, with zero-point terms added and the lowest of our mechanisms for each, r²SCAN+rVV10 was off by 0.15 eV on average (131% of their mean size), and too low in each. Most of that error is diamond's, as silicon has almost no barrier. RPBE has no dispersion term, so can put a state that dispersion binds, as it does a large adsorbed molecule, far too high. The methods' agreement is therefore also counted without it."}], "members": [{"member": "none", "r²SCAN+rVV10": 0.25, "CCSD(T) on a cluster": 0.52, "HSE06-D3(BJ)": 0.36, "rev-vdW-DF2": 0.19, "RPBE": 0.26, "ωB97M-V on a cluster": 0.53}, {"member": "with one C atom just under the site", "r²SCAN+rVV10": 0.29, "CCSD(T) on a cluster": 0.57, "HSE06-D3(BJ)": 0.4, "rev-vdW-DF2": 0.24, "RPBE": 0.29, "ωB97M-V on a cluster": 0.57}, {"member": "with one Ge atom just under the site", "r²SCAN+rVV10": 0.24, "CCSD(T) on a cluster": 0.53, "HSE06-D3(BJ)": 0.36, "rev-vdW-DF2": 0.21, "RPBE": 0.26, "ωB97M-V on a cluster": 0.54}, {"member": "with one P atom just under the site", "note": "The program warned of one of its states in HSE06-D3(BJ).", "r²SCAN+rVV10": 0.25, "HSE06-D3(BJ)": 0.36, "rev-vdW-DF2": 0.12, "RPBE": 0.22}], "agreement": {"margin": 0.03, "all methods but CCSD(T) on a cluster and RPBE and ωB97M-V on a cluster": {"on_each_member's_sign": {"agree": 4, "disagree": 0}, "on_each_pair's_order": {"agree": 2, "disagree": 0, "too_close_to_tell": 4}}, "all methods": {"on_each_member's_sign": {"agree": 4, "disagree": 0}, "on_each_pair's_order": {"agree": 1, "disagree": 0, "too_close_to_tell": 5}}, "HSE06-D3(BJ) against r²SCAN+rVV10": {"on_each_member's_sign": {"agree": 4, "disagree": 0}, "on_each_pair's_order": {"agree": 3, "disagree": 0, "too_close_to_tell": 3}, "mean_difference": 0.113, "mean_absolute_difference_as_percent_of_the_mean_size": 43.7, "mean_absolute_difference_in_changes_between_members_as_percent_of_their_mean_size": null}, "rev-vdW-DF2 against r²SCAN+rVV10": {"on_each_member's_sign": {"agree": 4, "disagree": 0}, "on_each_pair's_order": {"agree": 2, "disagree": 0, "too_close_to_tell": 4}, "mean_difference": -0.0675, "mean_absolute_difference_as_percent_of_the_mean_size": 26.2, "mean_absolute_difference_in_changes_between_members_as_percent_of_their_mean_size": null}, "RPBE against r²SCAN+rVV10": {"on_each_member's_sign": {"agree": 4, "disagree": 0}, "on_each_pair's_order": {"agree": 1, "disagree": 0, "too_close_to_tell": 5}, "mean_difference": 0.0, "mean_absolute_difference_as_percent_of_the_mean_size": 5.8, "mean_absolute_difference_in_changes_between_members_as_percent_of_their_mean_size": null}, "CCSD(T) on a cluster against r²SCAN+rVV10": {"on_each_member's_sign": {"agree": 3, "disagree": 0}, "on_each_pair's_order": {"agree": 2, "disagree": 0, "too_close_to_tell": 1}, "mean_difference": 0.28, "mean_absolute_difference_as_percent_of_the_mean_size": 107.7, "mean_absolute_difference_in_changes_between_members_as_percent_of_their_mean_size": 40.0}, "ωB97M-V on a cluster against r²SCAN+rVV10": {"on_each_member's_sign": {"agree": 3, "disagree": 0}, "on_each_pair's_order": {"agree": 1, "disagree": 0, "too_close_to_tell": 2}, "mean_difference": 0.287, "mean_absolute_difference_as_percent_of_the_mean_size": 110.3, "mean_absolute_difference_in_changes_between_members_as_percent_of_their_mean_size": 40.0}}}, {"quantity": "the saddle's energy from the gas, in eV", "methods_and_checks": [{"for": ["none", "with one C atom just under the site", "with one Ge atom just under the site"], "about": "Plane-wave PAW DFT on slabs in the DFT code, with no zero-point terms. A learned potential proposed the structures, r²SCAN+rVV10 converged them, and any other method is a single point on those. This sort of step missed our check against measurements. Against 3 measured activation energies for an H atom to take hydrogen from silicon or diamond, with zero-point terms added and the lowest of our mechanisms for each, r²SCAN+rVV10 was off by 0.15 eV on average (131% of their mean size), and too low in each. Most of that error is diamond's, as silicon has almost no barrier. RPBE has no dispersion term, so can put a state that dispersion binds, as it does a large adsorbed molecule, far too high. The methods' agreement is therefore also counted without it. A value “on a cluster” is a hybrid's on the slab, corrected to the named method on a cluster that is cut from it, and so isn't independent of that hybrid's."}, {"for": ["with one P atom just under the site"], "about": "Plane-wave PAW DFT on slabs in the DFT code, with no zero-point terms. A learned potential proposed the structures, r²SCAN+rVV10 converged them, and any other method is a single point on those. This sort of step missed our check against measurements. Against 3 measured activation energies for an H atom to take hydrogen from silicon or diamond, with zero-point terms added and the lowest of our mechanisms for each, r²SCAN+rVV10 was off by 0.15 eV on average (131% of their mean size), and too low in each. Most of that error is diamond's, as silicon has almost no barrier. RPBE has no dispersion term, so can put a state that dispersion binds, as it does a large adsorbed molecule, far too high. The methods' agreement is therefore also counted without it."}], "members": [{"member": "none", "r²SCAN+rVV10": 0.18, "CCSD(T) on a cluster": 0.5, "HSE06-D3(BJ)": 0.34, "rev-vdW-DF2": 0.07, "RPBE": 0.26, "ωB97M-V on a cluster": 0.53}, {"member": "with one C atom just under the site", "r²SCAN+rVV10": 0.22, "CCSD(T) on a cluster": 0.55, "HSE06-D3(BJ)": 0.38, "rev-vdW-DF2": 0.1, "RPBE": 0.29, "ωB97M-V on a cluster": 0.57}, {"member": "with one Ge atom just under the site", "r²SCAN+rVV10": 0.19, "CCSD(T) on a cluster": 0.51, "HSE06-D3(BJ)": 0.35, "rev-vdW-DF2": 0.08, "RPBE": 0.26, "ωB97M-V on a cluster": 0.54}, {"member": "with one P atom just under the site", "note": "The program warned of one of its states in HSE06-D3(BJ).", "r²SCAN+rVV10": 0.18, "HSE06-D3(BJ)": 0.35, "rev-vdW-DF2": 0.0, "RPBE": 0.22}], "agreement": {"margin": 0.03, "all methods but CCSD(T) on a cluster and RPBE and ωB97M-V on a cluster": {"on_each_member's_sign": {"agree": 3, "disagree": 0, "too_close_to_tell": 1}, "on_each_pair's_order": {"agree": 0, "disagree": 0, "too_close_to_tell": 6}}, "all methods": {"on_each_member's_sign": {"agree": 3, "disagree": 0, "too_close_to_tell": 1}, "on_each_pair's_order": {"agree": 0, "disagree": 0, "too_close_to_tell": 6}}, "HSE06-D3(BJ) against r²SCAN+rVV10": {"on_each_member's_sign": {"agree": 4, "disagree": 0}, "on_each_pair's_order": {"agree": 1, "disagree": 0, "too_close_to_tell": 5}, "mean_difference": 0.163, "mean_absolute_difference_as_percent_of_the_mean_size": 84.4, "mean_absolute_difference_in_changes_between_members_as_percent_of_their_mean_size": null}, "rev-vdW-DF2 against r²SCAN+rVV10": {"on_each_member's_sign": {"agree": 3, "disagree": 0, "too_close_to_tell": 1}, "on_each_pair's_order": {"agree": 1, "disagree": 0, "too_close_to_tell": 5}, "mean_difference": -0.13, "mean_absolute_difference_as_percent_of_the_mean_size": 67.5, "mean_absolute_difference_in_changes_between_members_as_percent_of_their_mean_size": null}, "RPBE against r²SCAN+rVV10": {"on_each_member's_sign": {"agree": 4, "disagree": 0}, "on_each_pair's_order": {"agree": 1, "disagree": 0, "too_close_to_tell": 5}, "mean_difference": 0.065, "mean_absolute_difference_as_percent_of_the_mean_size": 33.8, "mean_absolute_difference_in_changes_between_members_as_percent_of_their_mean_size": null}, "CCSD(T) on a cluster against r²SCAN+rVV10": {"on_each_member's_sign": {"agree": 3, "disagree": 0}, "on_each_pair's_order": {"agree": 1, "disagree": 0, "too_close_to_tell": 2}, "mean_difference": 0.323, "mean_absolute_difference_as_percent_of_the_mean_size": 164.4, "mean_absolute_difference_in_changes_between_members_as_percent_of_their_mean_size": null}, "ωB97M-V on a cluster against r²SCAN+rVV10": {"on_each_member's_sign": {"agree": 3, "disagree": 0}, "on_each_pair's_order": {"agree": 1, "disagree": 0, "too_close_to_tell": 2}, "mean_difference": 0.35, "mean_absolute_difference_as_percent_of_the_mean_size": 178.0, "mean_absolute_difference_in_changes_between_members_as_percent_of_their_mean_size": null}}}, {"quantity": "the adsorption energy, in eV", "methods_and_checks": [{"for": ["none", "with one C atom just under the site", "with one Ge atom just under the site"], "about": "Plane-wave PAW DFT on slabs in the DFT code, with no zero-point terms. A learned potential proposed the structures, r²SCAN+rVV10 converged them, and any other method is a single point on those. This sort of step missed our check against measurements. Against 3 measured activation energies for an H atom to take hydrogen from silicon or diamond, with zero-point terms added and the lowest of our mechanisms for each, r²SCAN+rVV10 was off by 0.15 eV on average (131% of their mean size), and too low in each. Most of that error is diamond's, as silicon has almost no barrier. RPBE has no dispersion term, so can put a state that dispersion binds, as it does a large adsorbed molecule, far too high. The methods' agreement is therefore also counted without it. A value “on a cluster” is a hybrid's on the slab, corrected to the named method on a cluster that is cut from it, and so isn't independent of that hybrid's."}, {"for": ["with one P atom just under the site"], "about": "Plane-wave PAW DFT on slabs in the DFT code, with no zero-point terms. A learned potential proposed the structures, r²SCAN+rVV10 converged them, and any other method is a single point on those. This sort of step missed our check against measurements. Against 3 measured activation energies for an H atom to take hydrogen from silicon or diamond, with zero-point terms added and the lowest of our mechanisms for each, r²SCAN+rVV10 was off by 0.15 eV on average (131% of their mean size), and too low in each. Most of that error is diamond's, as silicon has almost no barrier. RPBE has no dispersion term, so can put a state that dispersion binds, as it does a large adsorbed molecule, far too high. The methods' agreement is therefore also counted without it."}], "members": [{"member": "none", "r²SCAN+rVV10": -0.07, "CCSD(T) on a cluster": -0.01, "HSE06-D3(BJ)": -0.02, "rev-vdW-DF2": -0.07, "RPBE": 0.08, "ωB97M-V on a cluster": 0.01}, {"member": "with one C atom just under the site", "r²SCAN+rVV10": -0.07, "CCSD(T) on a cluster": -0.02, "HSE06-D3(BJ)": -0.02, "rev-vdW-DF2": -0.07, "RPBE": 0.07, "ωB97M-V on a cluster": 0.01}, {"member": "with one Ge atom just under the site", "r²SCAN+rVV10": -0.05, "CCSD(T) on a cluster": -0.01, "HSE06-D3(BJ)": -0.02, "rev-vdW-DF2": -0.05, "RPBE": 0.05, "ωB97M-V on a cluster": 0.02}, {"member": "with one P atom just under the site", "note": "The program warned of one of its states in HSE06-D3(BJ).", "r²SCAN+rVV10": -0.07, "HSE06-D3(BJ)": -0.02, "rev-vdW-DF2": -0.07, "RPBE": 0.09}], "agreement": {"margin": 0.03, "all methods but CCSD(T) on a cluster and RPBE and ωB97M-V on a cluster": {"on_each_member's_sign": {"agree": 0, "disagree": 0, "too_close_to_tell": 4}, "on_each_pair's_order": {"agree": 0, "disagree": 0, "too_close_to_tell": 6}}, "all methods": {"on_each_member's_sign": {"agree": 0, "disagree": 4}, "on_each_pair's_order": {"agree": 0, "disagree": 0, "too_close_to_tell": 6}}, "HSE06-D3(BJ) against r²SCAN+rVV10": {"on_each_member's_sign": {"agree": 0, "disagree": 0, "too_close_to_tell": 4}, "on_each_pair's_order": {"agree": 0, "disagree": 0, "too_close_to_tell": 6}, "mean_difference": 0.045, "mean_absolute_difference_as_percent_of_the_mean_size": 69.2, "mean_absolute_difference_in_changes_between_members_as_percent_of_their_mean_size": null}, "rev-vdW-DF2 against r²SCAN+rVV10": {"on_each_member's_sign": {"agree": 4, "disagree": 0}, "on_each_pair's_order": {"agree": 0, "disagree": 0, "too_close_to_tell": 6}, "mean_difference": 0.0, "mean_absolute_difference_as_percent_of_the_mean_size": 0.0, "mean_absolute_difference_in_changes_between_members_as_percent_of_their_mean_size": null}, "RPBE against r²SCAN+rVV10": {"on_each_member's_sign": {"agree": 0, "disagree": 4}, "on_each_pair's_order": {"agree": 0, "disagree": 0, "too_close_to_tell": 6}, "mean_difference": 0.138, "mean_absolute_difference_as_percent_of_the_mean_size": 211.5, "mean_absolute_difference_in_changes_between_members_as_percent_of_their_mean_size": null}, "CCSD(T) on a cluster against r²SCAN+rVV10": {"on_each_member's_sign": {"agree": 0, "disagree": 0, "too_close_to_tell": 3}, "on_each_pair's_order": {"agree": 0, "disagree": 0, "too_close_to_tell": 3}, "mean_difference": 0.05, "mean_absolute_difference_as_percent_of_the_mean_size": 78.9, "mean_absolute_difference_in_changes_between_members_as_percent_of_their_mean_size": null}, "ωB97M-V on a cluster against r²SCAN+rVV10": {"on_each_member's_sign": {"agree": 0, "disagree": 0, "too_close_to_tell": 3}, "on_each_pair's_order": {"agree": 0, "disagree": 0, "too_close_to_tell": 3}, "mean_difference": 0.0767, "mean_absolute_difference_as_percent_of_the_mean_size": 121.1, "mean_absolute_difference_in_changes_between_members_as_percent_of_their_mean_size": null}}}, {"quantity": "the reaction energy, in eV", "methods_and_checks": [{"for": ["none", "with one C atom just under the site", "with one Ge atom just under the site"], "about": "Plane-wave PAW DFT on slabs in the DFT code, with no zero-point terms. A learned potential proposed the structures, r²SCAN+rVV10 converged them, and any other method is a single point on those. This sort of step missed our check against measurements. Against 3 measured activation energies for an H atom to take hydrogen from silicon or diamond, with zero-point terms added and the lowest of our mechanisms for each, r²SCAN+rVV10 was off by 0.15 eV on average (131% of their mean size), and too low in each. Most of that error is diamond's, as silicon has almost no barrier. RPBE has no dispersion term, so can put a state that dispersion binds, as it does a large adsorbed molecule, far too high. The methods' agreement is therefore also counted without it. A value “on a cluster” is a hybrid's on the slab, corrected to the named method on a cluster that is cut from it, and so isn't independent of that hybrid's."}, {"for": ["with one P atom just under the site"], "about": "Plane-wave PAW DFT on slabs in the DFT code, with no zero-point terms. A learned potential proposed the structures, r²SCAN+rVV10 converged them, and any other method is a single point on those. This sort of step missed our check against measurements. Against 3 measured activation energies for an H atom to take hydrogen from silicon or diamond, with zero-point terms added and the lowest of our mechanisms for each, r²SCAN+rVV10 was off by 0.15 eV on average (131% of their mean size), and too low in each. Most of that error is diamond's, as silicon has almost no barrier. RPBE has no dispersion term, so can put a state that dispersion binds, as it does a large adsorbed molecule, far too high. The methods' agreement is therefore also counted without it."}], "members": [{"member": "none", "r²SCAN+rVV10": -0.37, "CCSD(T) on a cluster": -0.37, "HSE06-D3(BJ)": -0.33, "rev-vdW-DF2": -0.49, "RPBE": -0.72, "ωB97M-V on a cluster": -0.29}, {"member": "with one C atom just under the site", "r²SCAN+rVV10": -0.37, "CCSD(T) on a cluster": -0.31, "HSE06-D3(BJ)": -0.29, "rev-vdW-DF2": -0.5, "RPBE": -0.82, "ωB97M-V on a cluster": -0.22}, {"member": "with one Ge atom just under the site", "r²SCAN+rVV10": -0.35, "CCSD(T) on a cluster": -0.35, "HSE06-D3(BJ)": -0.31, "rev-vdW-DF2": -0.48, "RPBE": -0.7, "ωB97M-V on a cluster": -0.27}, {"member": "with one P atom just under the site", "note": "The program warned of one of its states in HSE06-D3(BJ).", "r²SCAN+rVV10": -1.26, "HSE06-D3(BJ)": -1.26, "rev-vdW-DF2": -1.54, "RPBE": -1.81}], "agreement": {"margin": 0.03, "all methods but CCSD(T) on a cluster and RPBE and ωB97M-V on a cluster": {"on_each_member's_sign": {"agree": 4, "disagree": 0}, "on_each_pair's_order": {"agree": 3, "disagree": 0, "too_close_to_tell": 3}}, "all methods": {"on_each_member's_sign": {"agree": 4, "disagree": 0}, "on_each_pair's_order": {"agree": 3, "disagree": 2, "too_close_to_tell": 1}}, "HSE06-D3(BJ) against r²SCAN+rVV10": {"on_each_member's_sign": {"agree": 4, "disagree": 0}, "on_each_pair's_order": {"agree": 3, "disagree": 0, "too_close_to_tell": 3}, "mean_difference": 0.04, "mean_absolute_difference_as_percent_of_the_mean_size": 6.8, "mean_absolute_difference_in_changes_between_members_as_percent_of_their_mean_size": 8.8}, "rev-vdW-DF2 against r²SCAN+rVV10": {"on_each_member's_sign": {"agree": 4, "disagree": 0}, "on_each_pair's_order": {"agree": 3, "disagree": 0, "too_close_to_tell": 3}, "mean_difference": -0.165, "mean_absolute_difference_as_percent_of_the_mean_size": 28.1, "mean_absolute_difference_in_changes_between_members_as_percent_of_their_mean_size": 17.6}, "RPBE against r²SCAN+rVV10": {"on_each_member's_sign": {"agree": 4, "disagree": 0}, "on_each_pair's_order": {"agree": 3, "disagree": 0, "too_close_to_tell": 3}, "mean_difference": -0.425, "mean_absolute_difference_as_percent_of_the_mean_size": 72.3, "mean_absolute_difference_in_changes_between_members_as_percent_of_their_mean_size": 25.6}, "CCSD(T) on a cluster against r²SCAN+rVV10": {"on_each_member's_sign": {"agree": 3, "disagree": 0}, "on_each_pair's_order": {"agree": 0, "disagree": 0, "too_close_to_tell": 3}, "mean_difference": 0.02, "mean_absolute_difference_as_percent_of_the_mean_size": 5.5, "mean_absolute_difference_in_changes_between_members_as_percent_of_their_mean_size": null}, "ωB97M-V on a cluster against r²SCAN+rVV10": {"on_each_member's_sign": {"agree": 3, "disagree": 0}, "on_each_pair's_order": {"agree": 0, "disagree": 0, "too_close_to_tell": 3}, "mean_difference": 0.103, "mean_absolute_difference_as_percent_of_the_mean_size": 28.4, "mean_absolute_difference_in_changes_between_members_as_percent_of_their_mean_size": null}}}]}